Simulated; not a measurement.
{"material": "Fe(110) on WO₂(100) (tugarinovite structure)", "family": "metal films on metallic oxides", "design": {"metal": "Fe(110)", "substrate": "WO2(100)"}, "interface": "Fe(110) on WO₂(100) (tugarinovite structure)", "metal_structure": "bcc", "model": "A clean film on a clean face, at 0 K. It is strained to a common cell with at least six of its atoms to a layer, and never to a smaller one or a multiple of that, even where the two lattices match, so it usually meets the face at many different sites. The work of adhesion is the work to part them, or twice the metal's surface energy if that is less. The contact angle follows from it by the Young–Dupré equation.", "method": "r²SCAN+rVV10 with PAW at 450 eV, in the DFT code. The learned potential PET-MAD searched for the face's reconstruction and the film's placing, and DFT relaxed the lowest that it found, with the ceramic's lower half held and the film's outer layers rigid. There is no dipole correction. Each material's crystal and surface energy, and an insulator's band edges, were calculated once beforehand, and aren't among this design's timed runs.", "check_against_measurements": {"summary": "No measurement of wetting was found for these crystals, so the values are unchecked. On insulating oxides and halides, the same method's changes were 0.73 J/m² off, against 0.84 for predicting none.", "properties": {}}, "known_limit": "There is no Hubbard U, and no spin unless the metal is a magnet, so the oxide's metal ions at the cut face may be poorly described.", "warnings": ["PET-MAD has no spin and distorts iron films, so this placing is little better than random. A defect left in the film can lower the work by about 0.25 J/m².", "The pair was screened for reactions by a potential with no spin, which can miss this metal's."], "work_of_adhesion_J_per_m2": 2.63, "work_to_part_J_per_m2": 2.63, "work_to_part_before_sides_relax_J_per_m2": 3.37, "work_to_part_by_PET_MAD_J_per_m2": 2.89, "given_back_as_sides_relax_J_per_m2": {"film": 0.06, "ceramic": 0.68}, "contact_angle_degrees": 94, "metal_surface_energy_J_per_m2": 2.84, "ceramic_surface_energy_mean_of_both_faces_J_per_m2": 1.91, "first_layer_above_highest_ceramic_atom_angstrom": 1.66, "first_layer_to_nearest_ceramic_atom": {"Fe–O": {"least_angstrom": 1.95, "mean_angstrom": 2.3, "film_atoms": 10, "film_atoms_near_the_least": 6, "near_means_within_angstrom": 0.35}, "Fe–W": {"least_angstrom": 2.56, "mean_angstrom": 2.82, "film_atoms": 10, "film_atoms_near_the_least": 7, "near_means_within_angstrom": 0.35}}, "in_the_top_angstrom_of_a_cell_of_the_bare_face": "2 O and 2 W", "area_angstrom2": 55.5, "film_principal_strains": [0.018, -0.0547], "angle_as_laid_between_film_shortest_in_plane_bond_and_face_shortest_repeat_degrees": 0.0, "k_mesh": [5, 2, 1], "crystals": ["WO₂ is indexed in P21/c, with a = 5.550 Å, b = 4.898 Å, c = 5.660 Å, β = 120.7°, as DFT relaxed it. It started from the Crystallography Open Database's entry 1548686, which PET-MAD relaxed first."], "structure_relaxed_by_PET_MAD": {"cell_angstrom": [[4.898, 0.0, 0.0], [0.0, 11.32, 0.0], [0.0, 0.0, 26.805]], "elements": ["O", "O", "O", "O", "W", "W", "W", "W", "O", "O", "O", "O", "O", "O", "O", "O", "W", "W", "W", "W", "O", "O", "O", "O", "O", "O", "O", "O", "W", "W", "W", "W", "O", "O", "O", "O", "O", "O", "O", "O", "W", "W", "W", "W", "O", "O", "O", "O", "Fe", "Fe", "Fe", "Fe", "Fe", "Fe", "Fe", "Fe", "Fe", "Fe", "Fe", "Fe", "Fe", "Fe", "Fe", "Fe", "Fe", "Fe", "Fe", "Fe", "Fe", "Fe", "Fe", "Fe", "Fe", "Fe", "Fe", "Fe", "Fe", "Fe", "Fe", "Fe", "Fe", "Fe", "Fe", "Fe", "Fe", "Fe", "Fe", "Fe"], "positions_angstrom": [[3.564, 4.989, 5.501], [3.564, 10.649, 5.501], [3.782, 2.159, 5.5], [3.782, 7.819, 5.5], [4.753, 0.552, 6.256], [4.753, 6.212, 6.256], [2.594, 3.383, 6.255], [2.594, 9.043, 6.255], [1.35, 1.851, 6.683], [1.35, 7.511, 6.683], [1.099, 4.68, 6.681], [1.099, 10.34, 6.681], [3.531, 3.849, 7.868], [3.531, 9.509, 7.868], [3.816, 1.018, 7.869], [3.816, 6.678, 7.869], [2.384, 2.26, 8.403], [2.384, 7.92, 8.403], [0.064, 5.09, 8.404], [0.064, 10.75, 8.404], [0.968, 3.421, 9.163], [0.968, 9.081, 9.163], [1.481, 0.591, 9.163], [1.481, 6.251, 9.163], [3.414, 2.262, 10.2], [3.416, 7.932, 10.187], [3.932, 5.088, 10.188], [3.941, 10.754, 10.197], [4.868, 3.401, 11.004], [4.878, 9.052, 10.997], [2.483, 0.581, 11.026], [2.472, 6.244, 10.999], [1.066, 1.826, 11.553], [1.058, 7.472, 11.486], [1.363, 4.666, 11.524], [1.385, 10.304, 11.524], [3.556, 1.008, 12.626], [3.543, 6.688, 12.576], [3.794, 3.821, 12.6], [3.849, 9.502, 12.603], [2.449, 5.081, 13.25], [2.474, 10.693, 13.245], [0.025, 2.275, 13.329], [-0.0, 7.886, 13.33], [1.378, 3.558, 13.842], [1.476, 9.05, 13.719], [1.009, 0.607, 13.929], [0.944, 6.252, 13.964], [5.585, 15.092, 15.621], [6.514, 12.818, 15.61], [3.227, 15.33, 15.618], [3.972, 13.051, 15.616], [5.165, 10.936, 15.536], [6.197, 8.705, 15.534], [7.728, 10.663, 15.772], [3.708, 8.346, 15.644], [4.497, 17.32, 15.444], [7.048, 17.566, 15.486], [6.849, 16.167, 17.395], [7.733, 13.845, 17.428], [4.397, 16.037, 17.415], [5.294, 13.717, 17.427], [6.344, 11.497, 17.456], [7.287, 9.166, 17.477], [3.954, 11.636, 17.464], [4.887, 9.394, 17.373], [5.795, 7.09, 17.365], [3.351, 6.894, 17.381], [5.518, 15.316, 19.287], [6.497, 13.052, 19.287], [3.068, 15.316, 19.287], [4.048, 13.052, 19.287], [5.028, 10.788, 19.287], [6.007, 8.524, 19.287], [7.477, 10.788, 19.287], [3.558, 8.524, 19.287], [4.538, 17.58, 19.287], [6.987, 17.58, 19.287], [6.252, 16.448, 21.305], [7.232, 14.184, 21.305], [3.803, 16.448, 21.305], [4.783, 14.184, 21.305], [5.762, 11.92, 21.305], [6.742, 9.656, 21.305], [3.313, 11.92, 21.305], [4.293, 9.656, 21.305], [5.273, 7.392, 21.305], [2.823, 7.392, 21.305]]}, "structure_relaxed_by_DFT": {"cell_angstrom": [[4.898, 0.0, 0.0], [0.0, 11.32, 0.0], [0.0, 0.0, 26.805]], "elements": ["O", "O", "O", "O", "W", "W", "W", "W", "O", "O", "O", "O", "O", "O", "O", "O", "W", "W", "W", "W", "O", "O", "O", "O", "O", "O", "O", "O", "W", "W", "W", "W", "O", "O", "O", "O", "O", "O", "O", "O", "W", "W", "W", "W", "O", "O", "O", "O", "Fe", "Fe", "Fe", "Fe", "Fe", "Fe", "Fe", "Fe", "Fe", "Fe", "Fe", "Fe", "Fe", "Fe", "Fe", "Fe", "Fe", "Fe", "Fe", "Fe", "Fe", "Fe", "Fe", "Fe", "Fe", "Fe", "Fe", "Fe", "Fe", "Fe", "Fe", "Fe", "Fe", "Fe", "Fe", "Fe", "Fe", "Fe", "Fe", "Fe"], "positions_angstrom": [[3.564, 4.989, 5.501], [3.564, 10.649, 5.501], [3.782, 2.159, 5.5], [3.782, 7.819, 5.5], [4.753, 0.552, 6.256], [4.753, 6.212, 6.256], [2.594, 3.383, 6.255], [2.594, 9.043, 6.255], [1.35, 1.851, 6.683], [1.35, 7.511, 6.683], [1.099, 4.68, 6.681], [1.099, 10.34, 6.681], [3.531, 3.849, 7.868], [3.531, 9.509, 7.868], [3.816, 1.018, 7.869], [3.816, 6.678, 7.869], [2.384, 2.26, 8.403], [2.384, 7.92, 8.403], [0.064, 5.09, 8.404], [0.064, 10.75, 8.404], [0.968, 3.421, 9.163], [0.968, 9.081, 9.163], [1.481, 0.591, 9.163], [1.481, 6.251, 9.163], [3.416, 2.27, 10.196], [3.416, 7.942, 10.209], [3.925, 5.108, 10.193], [3.933, 10.766, 10.206], [4.87, 3.416, 10.974], [4.864, 9.079, 11.008], [2.472, 0.588, 10.996], [2.478, 6.255, 10.99], [1.067, 1.837, 11.505], [1.063, 7.498, 11.541], [1.366, 4.675, 11.512], [1.378, 10.32, 11.546], [3.524, 1.035, 12.595], [3.549, 6.671, 12.598], [3.806, 3.84, 12.568], [3.794, 9.496, 12.622], [2.458, 5.077, 13.204], [2.455, 10.782, 13.251], [0.003, 2.283, 13.249], [0.009, 7.908, 13.28], [1.455, 3.471, 13.85], [1.358, 9.207, 13.947], [0.967, 0.641, 13.836], [1.02, 6.269, 13.935], [5.497, 14.831, 15.62], [6.521, 12.526, 15.579], [3.082, 14.888, 15.528], [4.004, 12.579, 15.604], [5.008, 10.318, 15.481], [6.036, 8.14, 15.674], [7.553, 10.294, 15.761], [3.595, 8.068, 15.689], [4.511, 17.149, 15.494], [7.008, 17.223, 15.66], [6.232, 16.009, 17.665], [7.215, 13.762, 17.65], [3.787, 16.017, 17.636], [4.769, 13.75, 17.67], [5.76, 11.472, 17.658], [6.741, 9.208, 17.733], [3.314, 11.513, 17.707], [4.306, 9.234, 17.695], [5.257, 6.946, 17.671], [2.817, 6.955, 17.714], [5.499, 14.892, 19.745], [6.479, 12.628, 19.745], [3.05, 14.892, 19.745], [4.029, 12.628, 19.745], [5.009, 10.364, 19.745], [5.989, 8.1, 19.745], [7.458, 10.364, 19.745], [3.54, 8.1, 19.745], [4.519, 17.156, 19.745], [6.969, 17.156, 19.745], [6.234, 16.024, 21.764], [7.214, 13.76, 21.764], [3.785, 16.024, 21.764], [4.764, 13.76, 21.764], [5.744, 11.496, 21.764], [6.724, 9.232, 21.764], [3.295, 11.496, 21.764], [4.274, 9.232, 21.764], [5.254, 6.968, 21.764], [2.805, 6.968, 21.764]]}, "run_times": ["search of a film's placings with PET-MAD (88 atoms): 86 s on 16 vCPUs (AMD EPYC).", "r²SCAN+rVV10 relaxation of a slab, 7 runs (40 to 88 atoms): 32 to 1,871 s each on 16 vCPUs (AMD EPYC)."]}